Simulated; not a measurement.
{"formula": "Cs3Te2S", "space_group": "P-62m", "property": "spin–orbit splittings at the band edges", "method": {"name": "r²SCAN with spin–orbit coupling", "program": "our DFT code", "known_error": "In our tests on 11 semiconductors with no atom heavier than tellurium, r²SCAN's split-off energies were typically 5% under the measured ones (in Carrier and Wei, arXiv:cond-mat/0403409), while its gaps are usually too narrow, and its spin splittings have had only one test against measurement (Sakano et al., arXiv:1205.3005)."}, "notes": ["The bands, and so the gap, were made self-consistent with spin–orbit coupling, with no atom moved.", "The remaining notes are on the crystal's structure and ground state.", "Without spin–orbit coupling, a narrow gap in r²SCAN+rVV10 of a compound of Sb, Te, Hg or Tl can be too wide as well as too narrow.", "With spin–orbit coupling a gap in r²SCAN+rVV10 is usually too narrow, so it needn't be nearer the real one than the gap without."], "values": {"r²SCAN_gap_without_the_coupling_eV": 0.89, "r²SCAN_gap_with_the_coupling_eV": 0.67, "valence_top_at": "Γ", "conduction_bottom_at": "A", "valence_spin_splitting_meV": 0, "valence_spin_splitting_coefficient_α_eV_Å": "under 0.05", "conduction_spin_splitting_meV": 0, "conduction_spin_splitting_coefficient_α_eV_Å": "under 0.05"}, "structure": {"cell": {"a": 9.977, "c": 6.621}, "sites": [["Cs", "3f", 0.2862, 0, 0], ["Cs", "3g", 0.6699, 0, 0.5], ["Te", "4h", "1/3", "2/3", 0.2105], ["S", "2e", 0, 0, 0.3395]], "relaxed_in": "r²SCAN+rVV10", "starting_structure": "a calculated one, made by putting other elements into a structure from the Materials Project or the Crystallography Open Database and relaxing it with the learned potential PET-OMat"}, "ground_state": {"method": "r²SCAN+rVV10", "program": "our DFT code", "energy_above_hull_meV_per_atom": 41, "magnetic_order": "none"}, "repeats": [{"of": "a study of the band edges with spin–orbit coupling", "report": ["VASP calculated the crystal again in r²SCAN with spin–orbit coupling, self-consistently and with no atom moved. VASP's levels were taken at the k-points of our DFT code's edges. The bands without the coupling are our DFT code's, and so is the finding of which levels have opposed spins.", "Band gap with the coupling: 0.66 eV, indirect, from Γ to A.", "Without the coupling, neither edge is a threefold level that lies clear of the other bands, so no split-off energy is given.", "Spins at the valence edge: the band's two branches lie within 1 meV of each other. Near Γ they have no splitting that is linear in k, or one with a coefficient under 0.05 eV Å. The fit gives about 0.022, which is too small for this tool to resolve.", "Spins at the conduction edge: the band's two branches lie within 1 meV of each other. Near A they have no splitting that is linear in k, or one with a coefficient under 0.05 eV Å."]}], "notes_on_the_results": {"notes": ["Without the coupling, neither edge is a threefold level that lies clear of the other bands, so no split-off energy is given.", "Spins at the valence edge: the band's two branches lie within 1 meV of each other. Near Γ they have no splitting that is linear in k, or one with a coefficient under 0.05 eV Å. The fit gives about 0.028, which is too small to be resolved here.", "Spins at the conduction edge: the band's two branches lie within 1 meV of each other. Near A they have no splitting that is linear in k, or one with a coefficient under 0.05 eV Å."]}, "run_times": {"this_property": ["Our DFT code, r²SCAN single point (12 atoms, 36 k-points): 23 s on 4 vCPUs (Intel Xeon Platinum 8375C).", "Our DFT code, r²SCAN single point (12 atoms, 96 k-points): 3 s on one H100 GPU.", "Our DFT code, r²SCAN single point with band energies, 2 runs (12 atoms, 80 k-points): 14 s (bands at 11 k-points) and 39 s (bands at 35 k-points) on 4 vCPUs.", "Our DFT code, r²SCAN+SOC single point with band energies (12 atoms, 36 k-points, with a search for the band edges over many further k-points): 1.8 min on 16 vCPUs (Intel Xeon).", "Together these used 33 vCPU-minutes and 3 s of an H100."]}}